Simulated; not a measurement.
{"material": "ZrO2 with Ge on 9.38% of the cation sites, stress-free", "series": ["Fluorite oxides with 3 Ge on cation sites, in a cell of 32 formula units, stress-free: the host changes", "ZrO2 with 3 X on cation sites, in a cell of 32 formula units, stress-free: the element X changes", "ZrO2 with n Ge on cation sites, in a cell of 32 formula units, stress-free: the number n changes"], "method": "Plane-wave PAW DFT in our DFT code, with static nuclei, in a neutral periodic cell of 32 formula units, Zr29Ge3O64. Structures were searched with the learned potential PET-MAD, which also proposed the steps, and relaxed on r²SCAN+rVV10's forces at the k-point (¼, ¼, ¼). Values in r²SCAN, PBEsol and LDA are each relaxed again in that functional, on its own lattice, and HSE06's are single points on the r²SCAN+rVV10 structures. Energies, gaps and charges are taken on four k-points that include Γ, after a search for lower electronic states, which also tries spin in the main method, and in the others if the gap is narrow. A gap is between the last filled and the first empty level there, a defect's included. The smooth cutoff is centred at 570 eV, or 510 eV in HSE06. The cell's edges are free and its angles held, but for the monoclinic phase's own. The polar phase's long axis is a, its polar and spacer layers alternate along b, and its polar axis is c. Space groups are those of the pure oxides. Each phase was tested for a plateau by relaxing its atoms further, towards 0.001 eV/Å, and then its cell if they moved, and any fall of over 0.5 meV per formula unit was kept. The cations are in one fixed quasi-random arrangement. Coordinations are Hoppe's effective ones, with their weighted bond lengths. The search for the tetragonal phase leans against forms in which Hf and Zr lose their eighth bond, and of two searches for a sevenfold phase, one that keeps it whole is preferred to one that half collapses. Two cells' levels are lined up by the mean electrostatic potential at their O atoms. There is no vibrational, surface or interface energy.", "known_errors": ["The checks against measurements give mean differences, for r²SCAN+rVV10 unless another method is named. Our marks were set beforehand. A value's is in brackets, and changes between compositions or stresses have to be within 50% of their size, with 80% going the right way.", "The polar phase's lattice constants, against measured ones of HfO2 with Ce, Y or Zr and of ZrO2: 0.6% off on 16 values (mark 1%). This met our marks.", "The HSE06 gap, against a film of Hf0.5Zr0.5O2: 6% too high on 1 value (mark 10%). This met our marks.", "The tetragonal phase's energy over the monoclinic's at 0 K, against the heats of that change in hot HfO2 and ZrO2: 28% too high on 2 values (mark 30%); the change is 98% off. This missed our marks.", "Whether the dopants with which one lab found a high remanent polarisation (Y, La, Sr, Ba, Nd, Sm and Er) favour polar over monoclinic HfO2, at 6.25%, more than those with a low one (Al, Ga, In, Mg, Co and Ni): 42 of 42 pairs go the right way. This met our marks. The order within either group wasn't tested.", "Which way HfO2's phases move with more Y, Sr, Ba, Mg or Ce, against experiment: 5 of 6 go the right way. This met our marks. The wrong one is Mg's.", "Other dopants weren't checked, nor the effects of vacancies or strain.", "VASP's r²SCAN+rVV10 differs by 6% on 23 energies (of 36 meV per formula unit on average).", "In undoped crystals, on 33 energies (of 47 meV per formula unit on average), the differences from the RPA are 6% for r²SCAN+rVV10, 33% for r²SCAN, 13% for PBEsol, 35% for LDA and 50% for HSE06.", "A doped cell's stress-free phases are searched twice, the second time harder. So a lower form may remain.", "Another quasi-random arrangement of the dopants changed 84 energies between phases by 24% on average, and 28 meV per formula unit at most."], "doubts": ["Some of these results are doubtful; see the notes after them."], "energy_over_the_polar_phase_meV_per_formula_unit": {"monoclinic (P2₁/c)": {"r²SCAN+rVV10": -24.2, "r²SCAN": -37.5, "PBEsol": -39.8, "LDA": -28.0, "HSE06": -50.3, "methods_agree_on_the_sign": "yes"}, "antipolar orthorhombic (Pbca)": {"r²SCAN+rVV10": 42.1, "r²SCAN": 50.7, "PBEsol": 39.0, "LDA": 33.2, "HSE06": 56.3, "methods_agree_on_the_sign": "yes"}, "tetragonal (P4₂/nmc)": {"r²SCAN+rVV10": -36.7, "r²SCAN": -31.6, "PBEsol": -31.2, "LDA": -51.7, "HSE06": -29.7, "methods_agree_on_the_sign": "yes"}}, "lowest_of_these": {"r²SCAN+rVV10": "tetragonal", "r²SCAN": "monoclinic", "PBEsol": "monoclinic", "LDA": "tetragonal", "HSE06": "monoclinic"}, "r²SCAN+rVV10_over_the_polar_phase_in_two_other_quasi_random_arrangements_searched_once_meV_per_formula_unit": [{"monoclinic": -37.7, "antipolar": 19.4, "tetragonal": -29.6}, {"monoclinic": -15.5, "antipolar": 40.5, "tetragonal": -40.1}], "changes": {"from": "ZrO2, stress-free", "the monoclinic (P2₁/c) phase's energy over the polar phase's, in meV per formula unit": {"r²SCAN+rVV10": 10.0, "r²SCAN": 12.9, "PBEsol": 12.9, "LDA": 11.5, "HSE06": 12.4, "methods_agree_on_the_sign": "yes"}, "the antipolar orthorhombic (Pbca) phase's energy over the polar phase's, in meV per formula unit": {"r²SCAN+rVV10": 55.9, "r²SCAN": 60.7, "PBEsol": 50.2, "LDA": 46.4, "HSE06": 63.7, "methods_agree_on_the_sign": "yes"}, "the tetragonal (P4₂/nmc) phase's energy over the polar phase's, in meV per formula unit": {"r²SCAN+rVV10": -63.5, "r²SCAN": -62.0, "PBEsol": -57.2, "LDA": -61.8, "HSE06": -61.4, "methods_agree_on_the_sign": "yes"}, "the polar phase's gap, in eV": {"r²SCAN+rVV10": 0.03, "r²SCAN": 0.07, "PBEsol": -0.08, "LDA": -0.1, "HSE06": 0.05, "methods_agree_on_the_sign": "no"}, "the polar phase's last filled and first empty levels, in eV": {"HSE06": [-0.02, 0.04]}}, "phases": {"polar orthorhombic (Pca2₁)": {"search": "PET-MAD relaxed 51 starts, of which 49 kept this phase, and r²SCAN+rVV10 refined 2.", "r²SCAN+rVV10": {"a_b_c_A": [5.306, 5.025, 5.066], "volume_per_cation_site_A3": 33.77, "by_element": {"Ge": {"coordination": 5.3, "bond_A": 1.897, "bader_charge_e": 2.53}, "Zr": {"coordination": 6.3, "bond_A": 2.129, "bader_charge_e": 2.69}, "O": {"coordination": 3.1, "bond_A": 2.098, "bader_charge_e": -1.34}}, "mean_anion_shifts_from_fluorite_A": {"tetragonal_along_a": 0.394, "polar_along_c": 0.199, "antipolar_along_c": 0.238}, "rms_shift_from_the_pure_phase_A": 0.21}, "r²SCAN": {"a_b_c_A": [5.331, 5.035, 5.079]}, "PBEsol": {"a_b_c_A": [5.289, 5.016, 5.056]}, "LDA": {"a_b_c_A": [5.234, 4.983, 5.019]}, "gap_eV": {"r²SCAN+rVV10": 4.43, "r²SCAN": 4.47, "PBEsol": 3.79, "LDA": 3.8, "HSE06": 5.57}}, "monoclinic (P2₁/c)": {"search": "PET-MAD relaxed 51 starts, of which 51 kept this phase, and r²SCAN+rVV10 refined 2.", "r²SCAN+rVV10": {"a_b_c_A": [5.37, 5.112, 5.122], "angles_deg": [90.0, 90.0, 98.4], "volume_per_cation_site_A3": 34.78, "by_element": {"Ge": {"coordination": 5.1, "bond_A": 1.889, "bader_charge_e": 2.52}, "Zr": {"coordination": 6.4, "bond_A": 2.127, "bader_charge_e": 2.68}, "O": {"coordination": 3.1, "bond_A": 2.098, "bader_charge_e": -1.33}}}, "r²SCAN": {"a_b_c_A": [5.386, 5.125, 5.137], "angles_deg": [90.0, 90.0, 98.5]}, "PBEsol": {"a_b_c_A": [5.347, 5.105, 5.132], "angles_deg": [90.0, 90.0, 98.8]}, "LDA": {"a_b_c_A": [5.298, 5.066, 5.098], "angles_deg": [90.0, 90.0, 98.8]}, "gap_eV": {"r²SCAN+rVV10": 4.2, "r²SCAN": 4.23, "PBEsol": 3.52, "LDA": 3.5, "HSE06": 5.31}, "last_filled_and_first_empty_levels'_shifts_from_the_polar_phase_eV": {"HSE06": [0.01, -0.24]}}, "antipolar orthorhombic (Pbca)": {"search": "PET-MAD relaxed 51 starts, of which 51 kept this phase, and r²SCAN+rVV10 refined 2.", "r²SCAN+rVV10": {"a_b_c_A": [5.225, 5.011, 5.072], "volume_per_cation_site_A3": 33.2, "by_element": {"Ge": {"coordination": 5.3, "bond_A": 1.912, "bader_charge_e": 2.49}, "Zr": {"coordination": 6.8, "bond_A": 2.145, "bader_charge_e": 2.69}, "O": {"coordination": 3.3, "bond_A": 2.114, "bader_charge_e": -1.34}}}, "r²SCAN": {"a_b_c_A": [5.235, 5.026, 5.087]}, "PBEsol": {"a_b_c_A": [5.216, 5.002, 5.061]}, "LDA": {"a_b_c_A": [5.178, 4.965, 5.02]}, "gap_eV": {"r²SCAN+rVV10": 3.79, "r²SCAN": 3.8, "PBEsol": 3.18, "LDA": 3.22, "HSE06": 4.92}, "last_filled_and_first_empty_levels'_shifts_from_the_polar_phase_eV": {"HSE06": [0.19, -0.46]}}, "tetragonal (P4₂/nmc)": {"search": "PET-MAD relaxed 51 starts, of which 51 kept this phase, and r²SCAN+rVV10 refined 2.", "r²SCAN+rVV10": {"a_b_c_A": [5.207, 5.055, 5.07], "volume_per_cation_site_A3": 33.36, "by_element": {"Ge": {"coordination": 4.0, "bond_A": 1.793, "bader_charge_e": 2.5}, "Zr": {"coordination": 6.5, "bond_A": 2.145, "bader_charge_e": 2.7}, "O": {"coordination": 2.9, "bond_A": 2.086, "bader_charge_e": -1.34}}, "rms_shift_from_the_pure_phase_A": 0.2, "share_of_Hf_and_Zr_with_eight_bonds_of_those_that_vacancies_allow": 0.93}, "r²SCAN": {"a_b_c_A": [5.248, 5.067, 5.075]}, "PBEsol": {"a_b_c_A": [5.147, 5.044, 5.077]}, "LDA": {"a_b_c_A": [5.064, 5.007, 5.065]}, "gap_eV": {"r²SCAN+rVV10": 4.61, "r²SCAN": 4.63, "PBEsol": 4.01, "LDA": 4.02, "HSE06": 5.77}, "last_filled_and_first_empty_levels'_shifts_from_the_polar_phase_eV": {"HSE06": [-0.03, 0.17]}}, "non-polar orthorhombic (Pbcn)": {"search": "PET-MAD relaxed 27 starts, of which 0 kept this phase, and r²SCAN+rVV10 refined 2.", "not_found": "In r²SCAN+rVV10 it relaxed to a structure nearer to the tetragonal phase. It ended 0.19 Å rms from the pure tetragonal phase, with 0 atoms over 0.7 Å from its sites, and 7% of the way to the monoclinic phase. That end lies at -36.7 meV per formula unit from the polar phase."}}, "r²SCAN+rVV10_structure_of_the_polar_phase": {"cell_A": [[10.612, 0.0, 0.0], [0.0, 10.049, 0.0], [0.0, 0.0, 10.133]], "fractional_positions": {"Ge": "0.0282 0.9938 0.0057; 0.2159 0.5004 0.2568; 0.5306 0.4953 0.5103", "Zr": "0.0180 0.0105 0.4978; 0.9879 0.2347 0.2395; 0.9830 0.2376 0.7533; 0.0170 0.5102 0.0023; 0.0043 0.5040 0.5019; 0.9853 0.7496 0.2544; 0.9895 0.7499 0.7536; 0.2432 0.0117 0.2496; 0.2375 0.9999 0.7539; 0.2663 0.2563 0.0108; 0.2618 0.2504 0.5043; 0.2314 0.5055 0.7441; 0.2708 0.7387 0.9945; 0.2590 0.7331 0.4848; 0.5029 0.0051 0.0043; 0.5103 0.0085 0.4961; 0.4890 0.2605 0.2597; 0.4824 0.2439 0.7506; 0.5214 0.5120 0.9921; 0.4844 0.7377 0.2487; 0.4831 0.7361 0.7331; 0.7326 0.0066 0.2433; 0.7271 0.0089 0.7515; 0.7613 0.2436 0.9969; 0.7674 0.2381 0.4958; 0.7377 0.5046 0.2532; 0.7429 0.5112 0.7487; 0.7657 0.7507 0.0018; 0.7617 0.7508 0.5065", "O": "0.1465 0.1431 0.1287; 0.1133 0.1465 0.3780; 0.1415 0.1412 0.6318; 0.0850 0.1186 0.8841; 0.0768 0.4041 0.1756; 0.1817 0.4124 0.4158; 0.0720 0.3988 0.6638; 0.1751 0.4009 0.9138; 0.1580 0.6270 0.1296; 0.0952 0.6356 0.3763; 0.1386 0.6411 0.6238; 0.1135 0.6429 0.8777; 0.0720 0.9071 0.1603; 0.1724 0.8982 0.4063; 0.0729 0.9052 0.6669; 0.1737 0.9011 0.9238; 0.3948 0.1300 0.1328; 0.3613 0.1208 0.3804; 0.3884 0.1043 0.6302; 0.3459 0.1180 0.8820; 0.3196 0.3744 0.1810; 0.4352 0.3618 0.4355; 0.3189 0.3430 0.6767; 0.4298 0.3498 0.9250; 0.4112 0.6344 0.0965; 0.3281 0.6192 0.3305; 0.3997 0.5999 0.5892; 0.3639 0.6080 0.8551; 0.3290 0.8648 0.1509; 0.4195 0.8492 0.4121; 0.3178 0.8365 0.6615; 0.4229 0.8548 0.8984; 0.6425 0.1416 0.1237; 0.6118 0.1419 0.3736; 0.6355 0.1440 0.6239; 0.5950 0.1367 0.8762; 0.5773 0.4061 0.1644; 0.6748 0.4023 0.4263; 0.5681 0.4101 0.6690; 0.6814 0.4053 0.9128; 0.6509 0.6424 0.1301; 0.5844 0.6178 0.3797; 0.6410 0.6346 0.6201; 0.6150 0.6491 0.8708; 0.5708 0.9031 0.1688; 0.6726 0.9007 0.4137; 0.5726 0.8981 0.6592; 0.6760 0.9101 0.9260; 0.9044 0.1001 0.0983; 0.8642 0.1072 0.3622; 0.8885 0.1090 0.6159; 0.8372 0.1338 0.8532; 0.8246 0.3406 0.1706; 0.9264 0.3459 0.4115; 0.8244 0.3518 0.6614; 0.9298 0.3531 0.9200; 0.8981 0.6106 0.1314; 0.8480 0.6151 0.3809; 0.8917 0.6146 0.6304; 0.8649 0.6192 0.8797; 0.8218 0.8447 0.1763; 0.9264 0.8487 0.4261; 0.8202 0.8463 0.6789; 0.9314 0.8669 0.9266"}}, "notes_on_the_results": {"doubts": ["The cell that is listed as the polar phase is strongly distorted, and lies 26% of the way to the tetragonal phase. The other energies count from it."]}, "run_times": ["one phase's search with PET-MAD, and its r²SCAN+rVV10 relaxations in our DFT code, 15 runs (96 atoms): 181 to 409 s each on 4 vCPUs (AMD EPYC).", "one phase's search with PET-MAD, and its r²SCAN+rVV10 relaxations in our DFT code, 5 runs (96 atoms): 185 to 302 s each on 8 vCPUs (AMD EPYC).", "tighter r²SCAN+rVV10 relaxations of the phases in our DFT code, 12 runs (96 atoms): 81 to 209 s each on 8 vCPUs (Intel Xeon).", "r²SCAN+rVV10 single points in our DFT code, with a search for lower electronic states and Bader charges (96 atoms): 830 s on 8 vCPUs (AMD EPYC).", "the phases, bands and saddle relaxed again in r²SCAN, in our DFT code, with steps from PET-MAD (96 atoms): 700 s on 4 vCPUs (AMD EPYC).", "tighter r²SCAN relaxations of the phases in our DFT code (96 atoms): 175 s on 8 vCPUs (AMD EPYC).", "r²SCAN single points in our DFT code, with a search for lower electronic states (96 atoms): 235 s on 8 vCPUs (AMD EPYC).", "the phases, bands and saddle relaxed again in PBEsol, in our DFT code, with steps from PET-MAD (96 atoms): 1,255 s on 4 vCPUs (AMD EPYC).", "tighter PBEsol relaxations of the phases in our DFT code (96 atoms): 223 s on 8 vCPUs (AMD EPYC).", "PBEsol single points in our DFT code, with a search for lower electronic states (96 atoms): 80 s on 8 vCPUs (AMD EPYC).", "the phases, bands and saddle relaxed again in LDA, in our DFT code, with steps from PET-MAD (96 atoms): 1,011 s on 4 vCPUs (AMD EPYC).", "tighter LDA relaxations of the phases in our DFT code (96 atoms): 88 s on 8 vCPUs (AMD EPYC).", "LDA single points in our DFT code, with a search for lower electronic states (96 atoms): 81 s on 8 vCPUs (AMD EPYC).", "HSE06 single points in our DFT code, with a search for lower electronic states (96 atoms): 56 s on one H200.", "r²SCAN+rVV10 single points in our DFT code, with a search for lower electronic states, 2 runs (96 atoms): 116 to 121 s each on 8 vCPUs (AMD EPYC)."]}